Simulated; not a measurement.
{"formula": "KLiFe2P2", "space_group": "P4mm", "property": "electric field gradients and quadrupole couplings", "method": {"name": "r²SCAN", "program": "dft", "known_error": "In our tests on 74 crystals, none a known magnet or with a U, 83 quadrupole couplings lay typically 10% from the measured ones, but small ones can be far off, and in four salts with nearly degenerate d orbitals Fe's Mössbauer splittings were mostly 1.6 to 3 times too large."}, "notes": ["The gradients are for atoms at rest. Vzz is the tensor's principal value of largest size. A coupling is the size of eQVzz/h, for the isotope's tabulated quadrupole moment Q (Stone, IAEA, INDC(NDS)-0833, 2021). A site's number counts its element's sites in the structure's order.", "The gradients are those of the magnetic state, whose order, uneven filling of the orbitals or slight distortion can give a site a gradient or an asymmetry that the structure's symmetry forbids. Where it makes a site's atoms differ, the largest is given. An NQR line leaves out the hyperfine field of that order, which would split it.", "The remaining notes are on the crystal's structure and ground state.", "r²SCAN puts the magnetic metals Cr, Fe and Co too low in energy beside many of their compounds, so one that has been made can seem unstable, most of all where that element is among its competing phases.", "In square sheets of Fe in tetrahedra, r²SCAN gives moments that are too large, and often a gap. Real crystals with such sheets are mostly metals, with smaller moments or, as in FeSe and LiFeAs, no magnetic order.", "r²SCAN can give a metal moments that are too large, or that the real one lacks, and can choose the wrong order."], "caution": "Some of these results are doubtful; see the notes after them.", "values": {"sites": {"K": {"Vzz_1e21_V_per_m2": -2.1, "asymmetry": 0.04, "isotope": "39K", "quadrupole_coupling_size_MHz": 3.06, "highest_NQR_line_MHz": 1.53}, "Li": {"Vzz_1e21_V_per_m2": 0.15, "asymmetry": 0.04, "Vzz_axis": "along c", "isotope": "7Li", "quadrupole_coupling_size_MHz": 0.145, "highest_NQR_line_MHz": 0.073}, "Fe": {"Vzz_1e21_V_per_m2": -3.31, "asymmetry": 0.49}, "P1": {"Vzz_1e21_V_per_m2": 1.25, "asymmetry": 0.79}, "P2": {"Vzz_1e21_V_per_m2": 0.29, "asymmetry": 0.39}}}, "structure": {"cell": {"a": 3.849, "c": 7.702}, "sites": [["K", "1a", 0, 0, 0], ["Li", "1b", 0.5, 0.5, 0.3723], ["Fe", "2c", 0.5, 0, 0.6106], ["P", "1a", 0, 0, 0.4356], ["P", "1b", 0.5, 0.5, 0.7739]], "relaxed_in": "r²SCAN", "starting_structure": "a calculated one from the Open Quantum Materials Database"}, "ground_state": {"method": "r²SCAN", "program": "dft", "energy_above_hull_meV_per_atom": 22, "magnetic_order": "antiferromagnetic"}, "notes_on_the_results": {"notes": ["At K, Fe, P1 and P2, a coarser mesh of k-points may change the gradient by up to a quarter, or by 0.04 × 10²¹ V/m² where it is small.", "The remaining notes are on the crystal's structure and ground state.", "In its magnetic order, a distortion strains the crystal by up to 1.6%, which is averaged out in the structure that is given."]}, "run_times": {"this_property": ["r²SCAN single point with electric field gradients, 2 runs (12 atoms, spin-polarised): 67 s (392 k-points) and 2.3 min (864 k-points) on 16 vCPUs (Intel Xeon)."]}}